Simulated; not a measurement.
{"formula": "Zr3Ni4Bi2Sb2", "space_group": "I-42m", "property": "phonon spectrum", "method": {"name": "harmonic phonons by finite displacements in r²SCAN", "program": "The DFT code for the forces and phonopy 4.13 for the interpolation, with our own scripts for the force constants and sums", "known_error": "In our tests of r²SCAN on insulators without moments, the highest optical frequency at Γ, without any longitudinal shift, was typically 1.3% from the measured one (91 crystals) and the entropy at 298 K 1.2% (62), with nine in ten within about 6 and 4%, but one soft polar mode was 30% too low."}, "notes": ["The force constants are from frozen waves at 4 distinct wavevectors, on a superlattice that is at least 12 Å across.", "The LO–TO splitting is from Born charges and ε∞ found by perturbation theory with r²SCAN.", "The optical frequencies at Γ are without the shift of the longitudinal modes.", "The sums over the modes are given whether or not the crystal survives to each temperature, and leave out anharmonicity and thermal expansion.", "An instability between the calculated wavevectors could be missed, as could a weak one to a uniform strain.", "The Debye temperature is that of a Debye spectrum with the same mean frequency, and can lie far from the usual one, which rests on the sound waves.", "The dispersion's lines are in the reciprocal axes of the conventional cell, and run from Γ up to the wave that doubles the primitive cell. A point with * is interpolated, which is least sure for the lowest branches, and can make a real mode imaginary. At ζ = 0 the longitudinal modes have their shift for that direction.", "Wavevectors q are in the reciprocal axes of the conventional cell.", "The vibrations are calculated without spin–orbit coupling, which can shift them with such heavy atoms.", "The remaining notes are on the crystal's structure and ground state.", "Without spin–orbit coupling, the gap in r²SCAN of a compound of Pb, Bi or Po can be far wider than the real one, as it is in PbTe and Bi₂Te₃."], "values": {"has_imaginary_modes": false, "highest_frequency_cm-1": 252, "optical_frequencies_at_gamma_cm-1": [74, 74, 100, 102, 102, 114, 118, 118, 120, 163, 163, 168, 171, 171, 174, 193, 199, 199, 206, 209, 212, 215, 215, 225, 225, 226, 226, 234, 238, 238], "highest_longitudinal_frequency_at_gamma_cm-1": 252, "frequencies_at_zone_boundary_cm-1": {"q = (1/2, 1/2, 0)": [53, 67, 81, 92, 100, 106, 106, 119, 120, 127, 139, 148, 148, 151, 151, 170, 178, 180, 187, 189, 192, 207, 209, 212, 214, 218, 220, 224, 224, 224, 230, 231, 237], "q = (0, 0, 1)": [54, 54, 71, 71, 83, 83, 96, 103, 108, 118, 118, 120, 146, 158, 165, 168, 168, 177, 177, 198, 198, 204, 214, 216, 225, 225, 226, 226, 226, 232, 237, 237, 247], "q = (1/2, 0, 1/2)": [58, 66, 69, 82, 86, 99, 103, 106, 111, 121, 130, 142, 154, 160, 162, 167, 171, 180, 181, 185, 196, 206, 209, 210, 217, 219, 221, 223, 225, 230, 235, 242, 244]}, "dispersion_cm-1": {"(ζ, 0, 0)": {"ζ = 0": [0, 0, 0, 74, 74, 100, 101, 101, 114, 118, 118, 120, 163, 163, 167, 171, 171, 174, 193, 199, 200, 206, 209, 212, 215, 215, 225, 226, 226, 234, 237, 238, 247], "ζ = 1/2*": [58, 64, 65, 76, 97, 99, 102, 103, 109, 121, 138, 139, 154, 157, 165, 167, 173, 179, 180, 183, 197, 207, 208, 212, 218, 218, 220, 220, 227, 231, 237, 240, 244], "ζ = 1": [54, 54, 71, 71, 83, 83, 96, 103, 108, 118, 118, 120, 146, 158, 165, 168, 168, 177, 177, 198, 198, 204, 214, 216, 225, 225, 226, 226, 226, 232, 237, 237, 247]}, "(ζ, ζ, 0)": {"ζ = 0": [0, 0, 0, 74, 74, 100, 101, 101, 114, 118, 118, 120, 163, 163, 167, 171, 171, 174, 193, 199, 200, 206, 209, 212, 215, 215, 225, 226, 226, 234, 237, 238, 247], "ζ = 1/4*": [47, 49, 69, 76, 91, 101, 110, 111, 116, 118, 124, 129, 155, 156, 163, 174, 174, 177, 185, 196, 197, 208, 211, 212, 214, 217, 221, 222, 225, 233, 234, 235, 243], "ζ = 1/2": [53, 67, 81, 92, 100, 106, 106, 119, 120, 127, 139, 148, 148, 151, 151, 170, 178, 180, 187, 189, 192, 207, 209, 212, 214, 218, 220, 224, 224, 224, 230, 231, 237]}, "(0, 0, ζ)": {"ζ = 0": [0, 0, 0, 74, 74, 100, 101, 101, 114, 118, 118, 120, 163, 163, 168, 171, 171, 174, 194, 199, 199, 209, 210, 212, 215, 215, 225, 225, 226, 226, 238, 238, 252], "ζ = 1/2*": [34, 34, 64, 74, 74, 94, 94, 106, 108, 114, 118, 118, 159, 165, 165, 169, 174, 174, 178, 199, 199, 205, 211, 213, 222, 225, 225, 226, 226, 226, 237, 237, 249], "ζ = 1": [54, 54, 71, 71, 83, 83, 96, 103, 108, 118, 118, 120, 146, 158, 165, 168, 168, 177, 177, 198, 198, 204, 214, 216, 225, 225, 226, 226, 226, 232, 237, 237, 247]}}, "density_of_states": {"bin_width_cm-1": 20, "percent_of_modes": [0, 1, 4, 6, 7, 13, 5, 6, 13, 9, 15, 19, 3]}, "mean_frequency_cm-1": 164, "mean_frequency_by_element_cm-1": {"Zr": 178, "Ni": 193, "Bi": 102, "Sb": 145}, "debye_temperature_of_the_mean_frequency_K": 314, "widest_gap_cm-1": 0, "zero_point_energy_meV_per_atom": 30.4, "vibrational_free_energy_meV_per_atom": {"50 K": 30, "100 K": 26, "200 K": 8, "298 K": -22, "600 K": -157, "1000 K": -394}, "vibrational_entropy_J_per_K_mol_atoms": {"50 K": 3.1, "100 K": 11.0, "200 K": 24.4, "298 K": 33.6, "600 K": 50.5, "1000 K": 63.1}, "isochoric_heat_capacity_J_per_K_mol_atoms": {"50 K": 6.8, "100 K": 15.9, "200 K": 22.0, "298 K": 23.6, "600 K": 24.6, "1000 K": 24.8}, "isochoric_specific_heat_at_298_K_J_per_g_K": 0.221, "mean_on_site_force_constant_N_per_m": {"Zr": 184, "Ni": 135, "Bi": 153, "Sb": 169}, "rms_displacement_along_one_axis_at_298_K_Å": {"Zr": 0.066, "Ni": 0.073, "Bi": 0.075, "Sb": 0.069}, "rms_displacement_along_one_axis_at_0_K_Å": {"Zr": 0.034, "Ni": 0.041, "Bi": 0.031, "Sb": 0.033}, "rms_displacement_by_axis_at_298_K_Å": {"Zr": {"c": 0.067, "perpendicular to c": 0.065}, "Ni": {"c": 0.073, "perpendicular to c": 0.073}, "Bi": {"c": 0.063, "perpendicular to c": 0.08}, "Sb": {"c": 0.078, "perpendicular to c": 0.064}}}, "structure": {"cell": {"a": 6.12, "c": 12.205}, "sites": [["Zr", "2a", 0, 0, 0], ["Zr", "4d", 0, 0.5, 0.25], ["Ni", "8i", 0.2379, 0.2379, 0.1334], ["Bi", "4c", 0, 0.5, 0], ["Sb", "4e", 0, 0, 0.2619]], "relaxed_in": "r²SCAN", "starting_structure": "a calculated one from the Open Quantum Materials Database"}, "ground_state": {"method": "r²SCAN", "program": "dft", "energy_above_hull_meV_per_atom": 0, "magnetic_order": "none"}, "notes_on_the_results": {"notes": ["The zone's boundary is listed only where a wave doubles the cell. The softest mode there has 91% of its kinetic energy on Bi, and moves the atoms mostly perpendicular to c. Bi moves furthest.", "The spectrum has no gap wider than 6 cm⁻¹."]}, "run_times": {"this_property": ["r²SCAN single point (11 atoms, 256 k-points): 24 s on 4 vCPUs (AMD EPYC).", "r²SCAN single point, 45 runs: from 24 s (11 atoms, 256 k-points) to 2.1 min (22 atoms, 128 k-points) on 16 vCPUs (AMD EPYC), summing to 44 min.", "r²SCAN DFPT permittivity and Born charges with their ground state (11 atoms, 5×5×5 k-mesh, further k-points of its own for the field's response): 46 s on 16 vCPUs (AMD EPYC).", "phonopy, phonon spectrum and thermal properties from given force constants (11 atoms): 3 s on 4 vCPUs (AMD EPYC).", "phonopy, phonon density of states from given force constants (11 atoms): 2 s on 4 vCPUs (AMD EPYC).", "phonopy, phonon dispersion from given force constants (11 atoms): 1 s on 4 vCPUs (AMD EPYC).", "Together these used 12 vCPU-hours."]}}